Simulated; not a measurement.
{"formula": "HgCd3Cl8", "space_group": "R-3m", "property": "point defect", "of": {"defect": "Li on Cd's site"}, "method": {"name": "r²SCAN+rVV10 supercell at one k-point, searched from several starting structures in PBEsol, corrected for its size, and set against HSE06's band edges", "program": "VASP 6.6.1, with our DFT code for the band edges and the permittivity, and pydefect 0.10.1 for the correction", "known_error": "Twenty-four acceptors' levels were 0.26 eV from measured ones on average, and mostly too deep, and localised holes were up to 0.8 eV too deep; formation energies were 0.5 eV off for Schottky and Frenkel pairs, nearly all in halides, and a like calculation of neutral oxygen vacancies was 0.8 eV off."}, "notes": ["Charges from +3 to −1 were calculated, in a supercell of 48 atoms whose images lie 10.6 Å apart. There, at one mean-value k-point, away from Γ, VASP relaxed 15 defect structures with PBEsol, and then, with r²SCAN+rVV10, the best at each charge that the defect held. A relaxation stops, often at its first step in the second functional, once it is predicted to gain under 4 meV more in the first or 8 meV in the second, and that gain is counted. One that runs out of steps may have up to 50 meV left. The size correction (after Kumagai and Oba) uses a static permittivity of 4.0 to 8.5 by axis.", "The remaining notes are on the crystal's structure and ground state.", "The gap of a halide in r²SCAN+rVV10 is typically 25 to 35% too narrow, by our tests."], "caution": "Some of these results are doubtful; see the notes after them.", "values": {"host_band_gap_eV": 3.78, "stable_charges": [0, -1], "further_charges_may_be_stable": true, "transition_levels": [{"charges": "0/-1", "above_valence_band_eV": 1.22, "below_conduction_band_eV": 2.56, "kind": "hole localised at the defect"}], "formation_energy_with_fermi_level_at_valence_band_top_eV": {"+1": 1.84, "0": 1.36, "-1": 2.58}, "formation_energy_with_fermi_level_in_mid_gap_eV": 0.69, "growth_for_these_energies": {"chemical_potentials_from_elements_at_0_K_eV": {"Li": -3.19, "Cd": -2.17}, "in_equilibrium_with": ["the phases into which the crystal would decompose, in its place", "solid CdCl₂ from the Materials Project", "solid HgCl₂ from the Materials Project", "solid HgCl from the Materials Project", "solid LiCl from the Materials Project"]}, "unpaired_electrons": {"0": 1, "-1": 0}, "capture_of_a_carrier": {"charge_before": 0, "captures": "electron", "zero_phonon_line_eV": 2.56, "relaxation_energy_eV": 1.62, "mean_phonon_energy_meV": 26, "huang_rhys_factor": 62.8, "classical_barrier_to_nonradiative_capture_eV": 0.14, "emission_peak_if_radiative_eV": 0.94, "emission_width_at_300_K_eV": 0.71}}, "structure": {"cell": {"a": 7.7, "c": 17.432}, "sites": [["Hg", "3a", 0, 0, 0], ["Cd", "9e", 0.5, 0, 0], ["Cl", "6c", 0, 0, 0.2511], ["Cl", "18h", 0.1641, 0.8359, 0.5838]], "relaxed_in": "r²SCAN+rVV10", "starting_structure": "a calculated one from the Alexandria database"}, "ground_state": {"method": "r²SCAN+rVV10", "program": "our DFT code", "energy_above_hull_meV_per_atom": 8, "magnetic_order": "none"}, "notes_on_the_results": {"notes": ["Aligned by the mean electrostatic potential, HSE06's valence-band top lies 0.55 eV below r²SCAN+rVV10's, and its conduction-band bottom 0.35 eV above r²SCAN+rVV10's, whose gap is 2.88 eV with the supercell's settings. These values leave out spin–orbit coupling, which narrows the ground state's gap by 0.04 eV. Unless it is said below, a deep level stays put while those edges move, so its depth changes by that edge's shift.", "At the level (0/−1) the hole is localised on a pair of Cl that were 3.61 Å apart. Its energy is taken from the orbital that it empties, in the distorted cell with that orbital filled, since r²SCAN would spread it out, and moves with the valence-band top from r²SCAN to HSE06. It isn't known whether the defect can turn positive, since no starting structure put a second hole into the first one's distortion.", "At a charge of −1, it has 6 Cl at 2.60 to 2.65 Å, where Cd had 6 Cl at 2.64 Å. At a charge of 0 the defect has the localised hole. It is shared by two Cl, which close from 3.61 to 2.78 Å and hold 49% of its orbital each.", "At a charge of +1 it or the atoms near it can rearrange, but the best such structure that was found misses being stable by 0.47 eV where it comes nearest: it has 6 Cl at 2.30 to 2.74 Å, where Cd had 6 Cl at 2.64 Å, and lies 0.7 Å off the site, and 2 Cl atoms have moved 0.9 Å towards the defect's site, and two Cl have formed a bond of 2.02 Å.", "By these energies the crystal can't form from Cl₂ at 1000 K and 1 bar (−1.20 eV for Cl), so, of the growths that its competing phases allow, the one that needs the least of that gas is taken, whether or not it is the best. These energies put the crystal 8 meV per atom above its competing phases of other formulas, which is within the functional's error, so it is taken as level with them, which narrows the chemical potentials' range or fixes them.", "At a charge of 0 the defect can capture an electron from the conduction-band bottom, which frees 2.56 eV. The atoms then move, by 8.5 amu^½ Å in mass-weighted distance, and give 1.62 eV to phonons, so the emission peaks at 0.94 eV. Of that relaxation, 0.28 eV is the correction for the cell's size, mostly for the ions' polarisation beyond it. The motion and its forces are only those within the cell. By the forces that set off that motion, the phonons' mean energy is 26 meV, and so the Huang–Rhys factor is 63. That makes the band 0.48 eV wide at half its height in the cold, and 0.71 eV at 300 K. The two states' parabolas cross 0.14 eV up, which is the classical barrier to capture without light. Any error in HSE06's gap passes into these energies. Stiff modes rule the phonons' mean energy, so the Huang–Rhys factor is a lower bound. The electron is taken from its band's edge, though by this method it first traps itself in this crystal, by 0.49 eV, which would lower the zero-phonon line by as much. In our tests in GaN, this method's emission peaks were 0.15 to 0.9 eV too low.", "By this method a hole also traps itself in the perfect crystal, by 0.43 eV, so no more than the rest of its depth binds it to the defect.", "With the Fermi level less than 1.20 eV below the conduction-band bottom its energy is below zero, so it would form until it had pushed the Fermi level back.", "Only the nearest neighbours are listed, so longer bonds may be left out. HSE06 often makes so wide a gap too narrow, by a few tenths of an eV or, in the widest, by over 2 eV, so levels may lie further from one edge or both than is given, and one just inside the true gap may be missed. The edges' error also passes into the formation energies of charged states, and of those with a shallow or localised carrier."]}, "run_times": {"this_property": ["Our DFT code, r²SCAN single point, 2 runs (12 atoms): 9 s (50 k-points) and 17 s (5×5×5 k-mesh) on 4 vCPUs (Intel Xeon).", "Our DFT code, r²SCAN single point with band energies, 3 runs (12 atoms): from 5 s (50 k-points, bands at 4 k-points) to 10 s (50 k-points, bands at 49 k-points) on 4 vCPUs, summing to 23 s.", "Our DFT code, HSE06 single point with band energies (12 atoms, 50 k-points, bands at 1 k-point): 35 s on 16 vCPUs (AMD EPYC).", "Our DFT code, r²SCAN DFPT Γ-point phonons, permittivity and Born charges with their ground state (12 atoms, 4×4×4 k-mesh, further k-points of its own for the field's response): 29 s on 16 vCPUs (AMD EPYC).", "pydefect, finite-size charge corrections, 21 runs: 2 to 3 s each on 4 vCPUs, summing to 49 s.", "Its runs, timed or not, include those on the perfect crystal, and any on an element, but not those behind its hull of competing phases."]}}